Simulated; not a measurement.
{"formula": "BiGaO3", "space_group": "P4mm", "property": "piezoelectric response", "method": {"name": "r²SCAN, from the Berry phases and stresses of strained cells, the Born charges and the vibrations at Γ, at 0 K", "program": "dft", "known_error": "In our tests of r²SCAN on three crystals like wurtzite, d₃₃ was 2 to 20% from the measured one, and a soft crystal's coefficients, or those whose electrons' and atoms' parts largely cancel, can be much further off."}, "notes": ["The values leave out spin–orbit coupling.", "The remaining notes are on the crystal's structure and ground state.", "With spin–orbit coupling a gap in r²SCAN is usually too narrow, so it needn't be nearer the real one than the gap without."], "caution": "The crystal's structure or ground state is in some doubt; see the notes after the results.", "values": {"largest_longitudinal_e_C_per_m2": null, "largest_longitudinal_d_pC_per_N": null, "largest_shear_d_pC_per_N": null, "size_of_hydrostatic_d_pC_per_N": null, "largest_longitudinal_g_mV_m_per_N": null, "largest_thickness_coupling_k2_percent": null, "largest_shear_thickness_coupling_k2_percent": null, "largest_clamped_film_e31f_C_per_m2": null, "largest_harvesting_figure_GPa": null, "e_C_per_m2": null, "d_pC_per_N": null}, "structure": {"cell": {"a": 3.675, "c": 4.746}, "sites": [["Bi", "1a", 0, 0, 0], ["Ga", "1b", 0.5, 0.5, 0.4394], ["O", "1b", 0.5, 0.5, 0.8218], ["O", "2c", 0.5, 0, 0.2947]], "relaxed_in": "r²SCAN", "starting_structure": "a calculated one from the Open Quantum Materials Database"}, "ground_state": {"method": "r²SCAN", "program": "dft", "energy_above_hull_meV_per_atom": 35, "magnetic_order": "none"}, "notes_on_the_results": {"notes": ["No reliable coefficients were found. A vibration at Γ is imaginary, at 45i cm⁻¹, so in r²SCAN the crystal would distort, unless zero-point motion or heat holds it. The response to a strain is given only at a minimum. That vibration's kinetic energy is 52% O, 30% Bi and 17% Ga. Moving the atoms along the vibration at 45i cm⁻¹ would lower the space group to Cm or Pm, or further, depending on how its components are combined.", "The remaining notes are on the crystal's structure and ground state.", "Another structure of this formula, a measured one (COD 4002370) in space group Pcca, lies 19 meV per atom below the crystal.", "Without spin–orbit coupling, a wide gap in r²SCAN of an oxide of Bi is typically within about 10% of the measured edge of absorption."]}, "run_times": {"this_property": ["r²SCAN DFPT Γ-point phonons, permittivity and Born charges with their ground state (5 atoms, 150 k-points, further k-points of its own for the field's response): 31 s on 4 vCPUs (AMD EPYC)."]}}